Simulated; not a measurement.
{"formula": "KFe2O4(O2)", "space_group": "P-1", "property": "relaxed structure and formation energy", "method": {"name": "r²SCAN+U (U = 2.5 eV on Fe)", "program": "dft", "known_error": "On oxides and halides with a U in our tests, it missed measured formation enthalpies by 0.03 eV per atom and volumes by 1% on average. Its competing phases and elements may have used any of our builds. Put on one zero, their energies agreed within 0.13 meV per atom in nine of ten, but about one magnetic run in fifty ended in another state."}, "notes": ["DFT took every step of the relaxation. No distortion of lower symmetry was looked for, except any that an order of spins or orbitals brings, so the crystal may be unstable against one.", "The hull is built from a list of measured and predicted phases of these elements, in the same method. Most of those were relaxed by a learned potential and then loosely by DFT, which in a few left the potential's cell as it was.", "The energies of the metals with a U, and of O₂, F₂ and Cl₂, each have a shift that is fitted to measured formation enthalpies.", "A label such as Fe1 counts that element's sites, in the structure's order.", "The formation energy is relative to bcc K, Fe's fitted energy and O₂'s fitted energy.", "Our list of phases has no other structure of this formula, so none was compared.", "Its gap is called direct or indirect in the zone of the magnetic cell, which is twice as large as the crystal's primitive cell and folds its bands.", "In our tests on oxides, the gap in r²SCAN with a U missed measured ones by 0.5 eV on average, and was about as often too wide as too narrow.", "r²SCAN+U can choose the wrong magnetic order, or give one to a crystal that really has none."], "caution": "Some of these results are doubtful; see the notes after them.", "values": {"formation_energy_eV_per_atom": -1.123, "energy_above_hull_meV_per_atom": 171, "band_gap_eV": 0.88, "gap_is_direct": false, "least_direct_gap_eV": 0.95, "density_g_per_cm3": 3.65, "volume_Å3_per_atom": 12.48, "magnetic_order": "antiferromagnetic", "kind_of_order_is_decided_in_this_method": false, "net_moment_μB_per_formula_unit": 0.0, "dimensions_of_bonding": 3, "is_polar": false, "nearest_neighbours_Å": {"O–O": 1.22, "Fe–O": 1.76, "K–O": 2.66}, "neighbours": {"K": "10 O at 2.66 to 3.22 Å [2 more O at 3.40 to 3.44 Å]", "Fe1": "5 O at 1.80 to 2.06 Å [FeO₅ square pyramid; 1 more O at 2.72 Å]", "Fe2": "6 O (5 at 1.76 to 2.03 and 1 at 2.54 Å) [FeO₆ octahedron, uneven bonds, angles 78 to 108°; 1 more O at 2.99 Å]", "O1": "1 O at 1.22 Å, 2 Fe at 2.54 and 2.72 Å and 1 K at 2.83 Å", "O2 and O3": "2 Fe at 1.76 to 1.96 Å (95 to 99° apart) and 2 K (1 at 2.69 to 2.81 and 1 at 3.03 to 3.22 Å)", "O4": "2 Fe at 1.80 and 1.86 Å (129° apart) and 3 K (1 at 2.66, 1 at 2.91 and 1 at 3.16 Å)", "O5": "2 Fe at 1.78 and 1.86 Å (146° apart) and 1 K at 2.77 Å", "O6": "1 O at 1.45 Å, 2 Fe at 2.03 and 2.06 Å and 1 K at 3.16 Å"}, "shortest_distances_of_other_pairs_Å": {"Fe–Fe": 2.75, "K–K": 3.34, "K–Fe": 3.49}, "lowest_mixture_of_other_formulas": [{"formula": "Fe2O3", "space_group": "R-3c", "share_of_atoms": 0.556, "formation_energy_eV_per_atom": -1.703, "structure_is_from": "the Materials Project"}, {"formula": "KO2", "space_group": "Immm", "share_of_atoms": 0.333, "formation_energy_eV_per_atom": -1.043, "structure_is_by_analogy": true}, {"formula": "O2", "share_of_atoms": 0.111}], "energy_above_that_mixture_meV_per_atom": 171, "lower_form_from_a_second_start": {"space_group": "P-1", "cell": {"a": 6.939, "b": 5.561, "c": 7.89, "alpha": 79.92, "beta": 76.32, "gamma": 73.69}, "sites": [["K", "2i", 0.2841, 0.0795, 0.3372], ["Fe", "2i", 0.1182, 0.9978, 0.8359], ["Fe", "2i", 0.3361, 0.4966, 0.6217], ["O", "2i", -0.0602, 0.4858, 0.961], ["O", "2i", 0.1484, 0.9831, 0.061], ["O", "2i", 0.3948, 0.5051, 0.3765], ["O", "2i", 0.1396, 0.7959, 0.6791], ["O", "2i", 0.2828, 0.1837, 0.7167], ["O", "2i", 0.5236, 0.5984, -0.0087]]}}, "structure": {"cell": {"a": 5.939, "b": 6.006, "c": 7.163, "alpha": 69.78, "beta": 75.21, "gamma": 71.77}, "sites": [["K", "2i", 0.2021, 0.1661, 0.3886], ["Fe", "2i", 0.2291, 0.9042, 0.908], ["Fe", "2i", 0.4135, 0.4476, 0.7032], ["O", "2i", 0.0075, 0.4577, 0.9317], ["O", "2i", 0.0741, 0.9502, 0.1524], ["O", "2i", 0.2867, 0.5238, 0.4852], ["O", "2i", 0.3104, 0.7752, 0.7005], ["O", "2i", 0.4157, 0.1312, 0.7984], ["O", "2i", 0.4928, 0.6074, 0.0275]], "relaxed_in": "r²SCAN+U (U = 2.5 eV on Fe)", "before_relaxation": {"source": "a guess, made by putting other elements into another crystal's structure, and relaxing or resizing it with learned potentials", "space_group": "P-1", "cell": {"a": 5.825, "b": 5.914, "c": 7.091, "alpha": 68.51, "beta": 70.67, "gamma": 73.56}, "sites": [["K", "2i", 0.1881, 0.1767, 0.387], ["Fe", "2i", 0.2243, 0.8823, 0.9173], ["Fe", "2i", 0.4013, 0.4449, 0.714], ["O", "2i", 0.022, 0.4408, 0.9318], ["O", "2i", 0.0579, 0.9388, 0.1638], ["O", "2i", 0.3032, 0.5229, 0.4767], ["O", "2i", 0.3215, 0.768, 0.6978], ["O", "2i", 0.4234, 0.1259, 0.7968], ["O", "2i", 0.489, 0.6109, 0.0258]]}}, "notes_on_the_results": {"notes": ["A second start reached a lower form with another magnetic state, so the kind of order isn't decided.", "Through its 5 O, Fe1 shares an edge with 1 Fe, and corners with 3 Fe (Fe–O–Fe 122 to 146°). Through its 6 O, Fe2 shares an edge with 1 Fe, and corners with 3 Fe (Fe–O–Fe 122 to 146°). That count leaves out K.", "Started from a learned potential's guess instead, DFT relaxes the crystal into another form, with space group P-1 and 15.67 Å³ per atom, which is 9 meV per atom lower, and which the energy above the hull doesn't count. That form is ferrimagnetic, with moments of up to 3.66 μB within atomic spheres.", "Neighbours in that form: K has 9 O at 2.75 to 3.38 Å [1 more O at 3.91 Å]. Fe1 has 4 O (1 at 1.75, 1 at 1.77 and 2 at 1.82 Å) [FeO₄, with angles of 83 to 142°]. Fe2 has 4 O (2 at 1.87 and 2 at 1.88 Å) [FeO₄, with angles of 92 to 120°]. O1 and O6 have 1 O at 1.20 to 1.21 Å and 1 K at 3.13 to 3.38 Å. O2 has 2 Fe at 1.82 Å (97° apart) and 1 K at 2.75 Å. O3 has 2 Fe at 1.87 and 1.88 Å (88° apart) and 2 K at 2.77 and 3.05 Å. O4 and O5 have 2 Fe at 1.75 to 1.88 Å (131 to 152° apart) and 2 K at 2.85 to 3.15 Å. The shortest Fe–Fe distance is 2.61 Å and K–Fe 3.54 Å.", "The other values and the later notes are of the crystal, and not of that form.", "The crystal holds O₂ or O₃ units that are hardly reduced. They gain from oxygen's fitted energy without having reacted, so it looks more stable than it is.", "Occupations of the d shells' natural orbitals, out of 1 for each spin, with U = 2.5 eV on Fe: Fe1, majority 0.99 × 3, 0.97, 0.71 and minority 0.37, 0.28, 0.23, 0.19, 0.15; Fe2, majority 0.99 × 3, 0.96, 0.69 and minority 0.37, 0.28, 0.25, 0.21, 0.15.", "The electrons with a U may settle in several states, and this is the lowest that a search found in this cell."]}, "run_times": {"relaxation_and_ground_state": ["The learned potential PET-OMat, first guess at the structure, which DFT may not use (18 atoms): 10 s on 4 vCPUs (AMD EPYC).", "r²SCAN+U single point, 165 runs: from 7 s (36 atoms, 12 k-points, spin-polarised, light settings) to 2.1 min (36 atoms, 40 k-points, spin-polarised, light settings) on 16 vCPUs, summing to 1.8 h.", "r²SCAN+U single point, 2 runs (18 atoms, 18 k-points, spin-polarised, light settings): 23 to 30 s each on 4 vCPUs (Intel Xeon).", "r²SCAN+U search for the lowest filling of the orbitals, 5 runs (spin-polarised, light settings): from 22 s (36 atoms, 6 k-points) to 2.4 min (18 atoms, 12 k-points) on 4 vCPUs (Intel Xeon), summing to 7.3 min.", "r²SCAN+U relaxation, 26 runs: from 17 s (18 atoms, 48 k-points, spin-polarised, 2 steps) to 3.9 min (36 atoms, 40 k-points, spin-polarised, 15 steps) on 16 vCPUs (Intel Xeon), summing to 49 min.", "r²SCAN+U single point with band energies, 2 runs (36 atoms, 120 k-points, spin-polarised): 79 s (bands at 76 k-points) and 3.6 min (bands at 149 k-points) on 16 vCPUs (Intel Xeon).", "Together these used 44 vCPU-hours."]}}